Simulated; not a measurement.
{"formula": "ZrIr", "space_group": "Cmcm", "property": "phonon spectrum", "method": {"name": "harmonic phonons by finite displacements in r²SCAN", "program": "The DFT code for the forces and phonopy 4.13 for the interpolation, with our own scripts for the force constants and sums", "known_error": "In our tests on crystals that r²SCAN makes metals without moments, the entropy at 298 K was typically 2% from the measured one and at worst 13% too low (13 crystals), the highest optical frequency at Γ, without any longitudinal shift, typically 4% and at worst 14% (14), and the zone's boundary wasn't tested."}, "notes": ["The force constants are from frozen waves at 13 distinct wavevectors, on a superlattice that is at least 11 Å across.", "The electrons are smeared by 0.15 eV, which weakens any anomaly that comes from the Fermi surface.", "The sums over the modes are given whether or not the crystal survives to each temperature, and leave out anharmonicity, thermal expansion and the electrons' part.", "The k-points can move a metal's low modes far: in our tests a denser mesh raised one by half in one metal, and made a large imaginary one real in another.", "An instability that the Fermi surface causes between the calculated wavevectors could be missed, as could a weak one to a uniform strain.", "The Debye temperature is that of a Debye spectrum with the same mean frequency, and can lie far from the usual one, which rests on the sound waves.", "The dispersion's lines are in the reciprocal axes of the conventional cell, and run from Γ up to the wave that doubles the primitive cell. A point with * is interpolated, which is least sure for the lowest branches, and can make a real mode imaginary.", "Wavevectors q are in the reciprocal axes of the conventional cell. After ≡ comes the shortest equivalent one.", "The values leave out spin–orbit coupling."], "values": {"has_imaginary_modes": false, "highest_frequency_cm-1": 270, "optical_frequencies_at_gamma_cm-1": [65, 74, 74, 77, 102, 105, 113, 121, 132, 132, 132, 139, 162, 169, 171, 174, 178, 185, 204, 207, 235], "frequencies_at_zone_boundary_cm-1": {"q = (1, 0, 0) ≡ (0, 1, 0)": [30, 41, 44, 44, 69, 78, 86, 92, 106, 109, 121, 131, 132, 133, 143, 159, 168, 174, 177, 184, 185, 203, 205, 235], "q = (1/2, 1/2, 1/2)": [39, 39, 61, 61, 79, 79, 97, 97, 106, 106, 114, 114, 149, 149, 164, 164, 184, 184, 200, 200, 217, 217, 222, 222], "q = (1/2, 1/2, 0)": [68, 80, 81, 81, 94, 95, 107, 111, 116, 124, 124, 128, 147, 157, 158, 159, 173, 184, 206, 208, 219, 227, 242, 270], "q = (1, 0, 1/2) ≡ (0, 1, 1/2)": [79, 79, 98, 98, 103, 103, 107, 107, 130, 130, 131, 131, 136, 136, 143, 143, 161, 161, 170, 170, 221, 221, 253, 253], "q = (0, 0, 1/2)": [84, 84, 96, 96, 100, 100, 109, 109, 128, 128, 128, 128, 133, 133, 145, 145, 170, 170, 179, 179, 202, 202, 257, 257]}, "dispersion_cm-1": {"(ζ, 0, 0)": {"ζ = 0": [0, 0, 0, 65, 74, 74, 77, 102, 105, 113, 121, 132, 132, 132, 139, 162, 169, 171, 174, 178, 185, 204, 207, 235], "ζ = 1/4*": [54, 61, 77, 81, 85, 86, 93, 100, 108, 117, 124, 136, 142, 156, 159, 165, 171, 172, 192, 196, 203, 212, 225, 233], "ζ = 1/2": [68, 80, 81, 82, 88, 101, 104, 114, 116, 119, 128, 128, 148, 157, 158, 158, 173, 184, 205, 212, 212, 232, 241, 270], "ζ = 3/4*": [56, 62, 72, 72, 87, 96, 99, 105, 110, 118, 122, 131, 145, 153, 155, 161, 176, 177, 185, 198, 202, 210, 227, 233], "ζ = 1": [30, 41, 44, 44, 69, 78, 86, 92, 106, 109, 121, 131, 132, 133, 143, 159, 168, 174, 177, 184, 185, 203, 205, 235]}, "(0, ζ, 0)": {"ζ = 0": [0, 0, 0, 65, 74, 74, 77, 102, 105, 113, 121, 132, 132, 132, 139, 162, 169, 171, 174, 178, 185, 204, 207, 235], "ζ = 1/4*": [9, 12, 20, 61, 69, 77, 82, 102, 105, 112, 121, 131, 132, 133, 139, 164, 168, 169, 177, 178, 184, 204, 207, 235], "ζ = 1/2": [17, 23, 39, 54, 61, 81, 87, 98, 106, 111, 120, 131, 132, 132, 141, 164, 168, 169, 178, 180, 184, 204, 206, 235], "ζ = 3/4*": [26, 34, 46, 53, 56, 85, 88, 91, 106, 110, 121, 131, 132, 133, 142, 160, 168, 172, 177, 183, 185, 203, 205, 235], "ζ = 1": [30, 41, 44, 44, 69, 78, 86, 92, 106, 109, 121, 131, 132, 133, 143, 159, 168, 174, 177, 184, 185, 203, 205, 235]}, "(0, 0, ζ)": {"ζ = 0": [0, 0, 0, 65, 74, 74, 77, 102, 105, 113, 121, 132, 132, 132, 139, 162, 169, 171, 174, 178, 185, 204, 207, 235], "ζ = 1/8*": [24, 30, 48, 71, 79, 79, 82, 106, 106, 117, 118, 132, 132, 133, 146, 162, 165, 167, 169, 177, 191, 200, 222, 237], "ζ = 1/4*": [47, 57, 86, 87, 87, 92, 93, 108, 109, 117, 130, 130, 133, 135, 148, 149, 167, 168, 174, 176, 193, 201, 240, 245], "ζ = 3/8*": [68, 80, 94, 96, 100, 102, 104, 105, 117, 128, 129, 132, 133, 135, 142, 145, 168, 173, 173, 186, 192, 204, 253, 254], "ζ = 1/2": [84, 84, 96, 96, 100, 100, 109, 109, 128, 128, 128, 128, 133, 133, 145, 145, 170, 170, 179, 179, 202, 202, 257, 257]}}, "density_of_states": {"bin_width_cm-1": 20, "percent_of_modes": [0, 1, 4, 9, 13, 14, 12, 10, 11, 8, 8, 6, 2, 0]}, "mean_frequency_cm-1": 140, "mean_frequency_by_element_cm-1": {"Zr": 174, "Ir": 105}, "debye_temperature_of_the_mean_frequency_K": 268, "widest_gap_cm-1": 0, "zero_point_energy_meV_per_atom": 26.0, "vibrational_free_energy_meV_per_atom": {"50 K": 25, "100 K": 21, "200 K": -2, "298 K": -35, "600 K": -182, "1000 K": -436}, "vibrational_entropy_J_per_K_mol_atoms": {"50 K": 4.4, "100 K": 13.7, "200 K": 28.1, "298 K": 37.4, "600 K": 54.4, "1000 K": 67.1}, "isochoric_heat_capacity_J_per_K_mol_atoms": {"50 K": 9.0, "100 K": 17.8, "200 K": 22.7, "298 K": 23.9, "600 K": 24.7, "1000 K": 24.8}, "isochoric_specific_heat_at_298_K_J_per_g_K": 0.169, "mean_on_site_force_constant_N_per_m": {"Zr": 175, "Ir": 140}, "rms_displacement_along_one_axis_at_298_K_Å": {"Zr": 0.067, "Ir": 0.072}, "rms_displacement_along_one_axis_at_0_K_Å": {"Zr": 0.035, "Ir": 0.031}, "rms_displacement_by_axis_at_298_K_Å": {"Zr": {"a": 0.065, "b": 0.066, "c": 0.071}, "Ir": {"a": 0.079, "b": 0.067, "c": 0.067}}}, "structure": {"cell": {"a": 3.412, "b": 19.725, "c": 4.35}, "sites": [["Zr", "4c", 0, 0.0611, 0.25], ["Zr", "4c", 0, 0.8049, 0.25], ["Ir", "4c", 0, 0.4435, 0.25], ["Ir", "4c", 0, 0.6679, 0.25]], "relaxed_in": "r²SCAN", "starting_structure": "a calculated one from the Materials Project"}, "ground_state": {"method": "r²SCAN", "program": "dft", "energy_above_hull_meV_per_atom": 0, "magnetic_order": "none"}, "notes_on_the_results": {"notes": ["The zone's boundary is listed only where a wave doubles the cell. The softest mode there has 73% of its kinetic energy on Ir and 27% on Zr, and moves the atoms mostly along a. Ir moves furthest.", "The spectrum has no gap wider than 6 cm⁻¹."]}, "run_times": {"this_property": ["r²SCAN single point, 75 runs: from 17 s (8 atoms, 768 k-points) to 13 min (64 atoms, 96 k-points) on 16 vCPUs, summing to 5.2 h.", "phonopy, phonon spectrum and thermal properties from given force constants (8 atoms): 1 s on 4 vCPUs (Intel Xeon).", "phonopy, phonon density of states from given force constants (8 atoms): 2 s on 4 vCPUs (AMD EPYC).", "phonopy, phonon dispersion from given force constants (8 atoms): 2 s on 4 vCPUs (AMD EPYC).", "Together these used 84 vCPU-hours."]}}